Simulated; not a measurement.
{"formula": "Ga(SO4)F", "space_group": "C2/c", "property": "surface energy and band edges", "of": {"face": "(2 2 -1)", "terminations": ["O, with F (out of OF) at 1.21 Å, GaSO (out of GaS2O2) at 1.40 Å, OF at 1.57 Å, O at 2.35 Å, O at 2.51 Å, Ga at 2.66 Å and O at 2.96 Å beneath it as cut", "O, with SO (out of GaS2O2) at 1.40 Å, O (out of OF) at 1.55 Å, O at 2.35 Å, O at 2.51 Å, Ga at 2.65 Å and O at 2.96 Å beneath it as cut"]}, "method": {"name": "r²SCAN on a slab", "program": "dft"}, "notes": ["The cut isn't flat, but goes round some atoms.", "The cut breaks 6.4 Ga–O (1.94 to 1.95 Å) and 1.6 Ga–F (1.90 Å) bonds per nm², for the two new faces together.", "The slab's two sides differ, so its energy and stress are their means, and any pair of numbers is in the order of the terminations.", "The slab is bare and stoichiometric. A learned potential (PET-OMat) chose its cut.", "The remaining notes are on the crystal's structure and ground state.", "The gap in r²SCAN is typically 20 to 30% too narrow, by our tests."], "caution": "Some of these results are doubtful; see the notes after them.", "values": {"mean_surface_energy_J_per_m2": null, "ionisation_energy_eV": null, "electron_affinity_eV": null}, "structure": {"cell": {"a": 7.17, "b": 7.021, "c": 7.179, "beta": 119.77}, "sites": [["Ga", "4c", 0.25, 0.25, 0], ["S", "4e", 0, 0.1336, 0.25], ["O", "8f", 0.0986, 0.261, 0.1606], ["O", "8f", 0.1662, 0.0156, 0.4229], ["F", "4e", 0, 0.6639, 0.25]], "relaxed_in": "r²SCAN", "starting_structure": "a calculated one, made by putting other elements into a structure from the Materials Project or the Crystallography Open Database and relaxing it with the learned potential PET-OMat", "slab": {"atoms": 98, "thickness_A": 17.6, "surface_cell": {"a": 5.02, "b": 12.46, "gamma": 89.9}}}, "ground_state": {"method": "r²SCAN", "program": "dft", "energy_above_hull_meV_per_atom": 0, "magnetic_order": "none"}, "notes_on_the_results": {"notes": ["As cut, the slab has an electric field inside, from a polar cut or from charge that passes between its sides, and it wasn't relaxed. Another termination of this face needn't have one. Such a field tilts a slab's levels, and makes its energy depend on its thickness. So its figures are unreliable, and none is given as a value."], "on_the_method": {"known_error": "None applies, since it gives no value."}}, "run_times": {"this_property": ["The learned potential PET-OMat, first guess at the structure, which DFT may not use (14 atoms): 14 s on 4 vCPUs (AMD EPYC).", "The learned potential PET-OMat, screening and relaxations of candidate slabs, 4 runs (at most 128 atoms): from 2.0 min (1 face) to 14 min (13 faces) on 16 vCPUs (AMD EPYC), summing to 21 min.", "r²SCAN relaxation in a fixed cell, 6 runs (cell with vacuum): from 22 s (56 atoms, 9 k-points, 6 steps) to 44 s (84 atoms, 9 k-points, 8 steps) on 16 vCPUs (AMD EPYC), summing to 3.2 min.", "r²SCAN single point, 10 runs: from 8 s (56 atoms, 4 k-points, cell with vacuum) to 4.6 min (98 atoms, 55 k-points, cell with vacuum) on 16 vCPUs (AMD EPYC), summing to 7.8 min.", "r²SCAN single point, 6 runs: from 9 s (14 atoms, 72 k-points) to 28 s (56 atoms, 4 k-points, cell with vacuum) on 4 vCPUs (AMD EPYC), summing to 89 s.", "r²SCAN single point with band energies, 3 runs (cell with vacuum): from 43 s (84 atoms, 9 k-points, bands at 16 k-points) to 58 s (84 atoms, 9 k-points, bands at 20 k-points) on 16 vCPUs (AMD EPYC), summing to 2.5 min.", "r²SCAN single point with band energies (14 atoms, 45 k-points, bands at 1 k-point): 5 s on 4 vCPUs (AMD EPYC).", "HSE06 single point with band energies (14 atoms, 45 k-points, bands at 2 k-points): 12 s on 16 vCPUs (AMD EPYC).", "HSE06 single point, 3 runs (cell with vacuum): from 45 s (56 atoms, 4 k-points) to 2.0 min (42 atoms, 6 k-points) on 16 vCPUs, summing to 3.6 min.", "Together these used 10 vCPU-hours.", "These runs were for 4 cuts of its faces together."]}}